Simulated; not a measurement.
{"formula": "ZrPtH", "space_group": "P4/nmm", "property": "optical response and colour of a metal", "method": {"name": "r²SCAN", "program": "dft", "known_error": "In our tests on 21 metals, its reflectance near 633 nm missed the measured one by 4 percentage points in the median, but by 19 to 28 in copper, TiN and AuAl₂, and in an earlier test by 38 in VN."}, "notes": ["The spectrum is that of independent particles, without local fields or spin–orbit coupling. The free electrons' damping isn't calculated, but taken as 0.1 eV. The transitions between bands are smeared by 0.1 eV, and their lifetimes, which would smooth peaks and dips, are left out.", "A reflectance is a flat surface's at normal incidence, and the colour is that of its mirror reflection in daylight. They and ε are means over polarisations. The film is free-standing and has that mean ε, and the sunlight is AM1.5G. The sphere is far smaller than the wavelength, and a value for a range is a mean over photon energy.", "The lowest plasmon is taken as the first energy at which ε₁ rises through zero with an ε₂ under 2, or under 5 if that zero is sharp. The strongest peak of energy loss can lie far higher. Over 8 eV ε₁ often grazes zero, so the plasmon can be many eV wide, and another zero could have counted. Its energy hasn't been tested against measurement."], "values": {"unscreened_plasma_energy_of_free_electrons_eV": 5.05, "least_unscreened_plasma_energy_over_polarisations_eV": 4.39, "polarisation_of_plasmon_and_onset": "across c", "lowest_plasmon_eV": 13.35, "interband_onset_eV": null, "reflectance_percent": {"450 nm": 48, "550 nm": 45, "633 nm": 44, "650 nm": 45}, "permittivity_at_633_nm": {"ε1": 10, "ε2": 15}, "interband_ε2": {"0.5 eV": 7.4, "0.75 eV": 6.1, "1 eV": 9.7, "1.25 eV": 9.9, "1.5 eV": 11, "2 eV": 15, "3 eV": 17, "5 eV": 13}, "colour_CIELAB": {"L*": 73, "a*": 0, "b*": -3, "C*": 3}, "sunlight_absorbed_by_an_opaque_piece_percent": 52, "daylight_through_a_10_nm_film_percent": 26, "width_of_hyperbolic_range_eV": 0.0, "absorption_of_a_small_sphere_in_water_um2_per_um3": {"400 to 700 nm": 10, "700 to 1350 nm": 7.1}, "mean_interband_ε2_from_800_to_2500_nm": 8.6}, "structure": {"origin_choice": 2, "cell": {"a": 3.457, "c": 6.696}, "sites": [["Zr", "2c", 0.25, 0.25, 0.1867], ["Pt", "2c", 0.25, 0.25, 0.6182], ["H", "2a", 0.75, 0.25, 0]], "relaxed_in": "r²SCAN", "starting_structure": "a calculated one from the Open Quantum Materials Database"}, "ground_state": {"method": "r²SCAN", "program": "dft", "energy_above_hull_meV_per_atom": 0, "magnetic_order": "none"}, "notes_on_the_results": {"notes": ["The free electrons' plasma energy is 5.05 eV (5.4 across c and 4.4 along c). The plasmon is given for light polarised across c, where the crystal conducts best. That polarisation's ε₁ first rises through zero at 1.11 eV, but with an ε₂ of 12 that is too damped to count as a plasmon. The lowest zero that is sharp, or has little loss, is the plasmon at 13.35 eV.", "Up to 8 eV, the mean ε₂ of the transitions between bands has local peaks of 19 at 2.6 eV and 19 at 3.8 eV. For light polarised across c, the ε₂ of the transitions between bands is already over 1 at 0.3 eV, the lowest energy that is looked at, so no onset is given. A clear window, in which it stays under 1 just above the plasmon, is looked for only where the plasmon lies under 5 eV.", "At 633 nm, depending on the polarisation, it reflects 45% across c and 42% along c, a contrast of 3 points.", "Between 0.5 and 5 eV, a small sphere of it in water absorbs with its most prominent peak at 1.12 eV, where its cross-section for each volume is 9.1 μm² per μm³ and ε is 0.30 + 12i for the polarisation that absorbs most. By 5 eV that cross-section has risen further, to 42. The sphere's plasmon needs ε₁ near −3.5 and a small ε₂.", "From 3.86 eV to 4.59 eV, ε₁ is negative for one polarisation and positive for another, and that is the widest of several such stretches. But to count as hyperbolic it has to be larger in size than ε₂ in both, and no such range is 0.05 eV wide. Within that stretch it comes nearest at 4.04 eV, where ε is −2.2 + 16i across c and 6.1 + 16i along c."]}, "run_times": {"this_property": ["r²SCAN single point with independent-particle optics (6 atoms, 810 k-points, 405-point k-mesh for the optics, 78 bands, k·p interpolation between the k-points): 19 s on 4 vCPUs (AMD EPYC)."]}}